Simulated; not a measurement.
{"material": "amorphous Al₀.₇Sc₀.₃O₁.₂₉N₀.₁₄ on Ga₂AsP", "family": "amorphous insulators on silicon, germanium and other cubic channels", "design": {"channel": "Ga2AsP", "host": "Al", "guest": "Sc", "share": 0.3, "nitrogen": 0.1}, "what": "one cell of amorphous Al₀.₇Sc₀.₃O₁.₂₉N₀.₁₄", "formula": "Al34Sc15N7O63", "method": "Quenched from the melt with the learned potential PET-MAD, which also gave the vibrations, and relaxed with its cell in r²SCAN (our DFT code). The gap with vibrations is from one snapshot, so its difference from the gap at rest is noisy. A gap is at Γ. It passes over one filled level for every 20 anions, and up to as many empty ones that are spread over fewer than ten atoms. Our DFT code is version 0.2.0, and VASP is version 6.6.1, in our patched build r10. PET-MAD gives forces in two ways, as the gradient of its energy and by a quicker direct prediction, which needn't agree with it. This cell was quenched with the gradient, and the glasses in the method's own check against measurements with the direct forces. The optical permittivity is from r²SCAN in VASP.", "check_against_measurements": {"summary": "This method failed its check, against internal photoemission from one group on 12 channels and photoemission from seven groups on silicon. Between channels, a change in the insulator's conduction edge over the channel's valence edge was 0.68 eV off (root mean square), where 0.5 was allowed and predicting no change gives 0.70. A change of insulator was 0.69 eV off for electrons, against 0.64, and 0.87 for holes, against 0.92. Without silica, both were about twice as far off as predicting no change. Against internal photoemission, the conduction edges of insulators other than silica lay 0.5 eV too low on silicon, on average, and 0.5 eV too high on germanium. Barriers for holes were 0.7 eV too high on average, and Al₂O₃'s and HfO₂'s on silicon 0.9 to 2.3 eV too high. Nine of the alloy channels weren't compared, SiGe among them. The channel's gap, which the barrier for electrons subtracts, is unchecked, as are the density, the permittivity and the bonds.", "properties": {}}, "caveats": ["By our own rule, a cell is partly crystallised if its cations' strongest Bragg peak is over half a perfect crystal's. Glassy ones have 0.15 to 0.4 of it, and some lie between.", "The hybrid's gaps of these glasses can miss those of real films by about 2 eV either way. Silica's is 9.9 eV against a measured 8.9 (Afanas'ev and Stesmans, 2000)."], "quench_ps": 14.1, "partly_crystallised": false, "density_g_cm3": 3.17, "optical_permittivity_zz": 3.357, "gap_ev": {"r2scan": 3.582, "hse06": 4.605, "dielectric_dependent_pbe0": 5.799, "dielectric_dependent_pbe0_with_vibrations": 5.61}, "cations": {"Al": {"anions_around": 4.235, "median_bond_angstrom": 1.805}, "Sc": {"anions_around": 5.733, "median_bond_angstrom": 2.108}}, "largest_force_left_ev_angstrom": 0.044, "structure_from_learned_potential": {"lattice_angstrom": [[11.236, 0.0, 0.0], [0.0, 11.236, 0.0], [0.0, 0.0, 11.236]], "sites_fractional": [["Sc", 0.8361, 0.7059, 0.9255], ["Al", 0.1186, 0.9029, 0.5076], ["Sc", 0.1077, 0.1432, 0.6775], ["Al", 0.7215, 0.2591, 0.2175], ["Sc", 0.9218, 0.8599, 0.1347], ["O", 0.9294, 0.0102, 0.241], ["O", 0.1655, 0.6053, 0.1118], ["O", 0.6101, 0.8241, 0.4001], ["O", 0.5584, 0.7896, 0.6374], ["Al", 0.6055, 0.5041, 0.304], ["O", 0.7149, 0.7564, 0.8012], ["Al", 0.9737, 0.155, 0.2057], ["O", 0.0395, 0.7395, 0.2488], ["N", 0.6234, 0.9818, 0.1378], ["Al", 0.1886, 0.2726, 0.0021], ["Al", 0.18, 0.8831, 0.7728], ["O", 0.3065, 0.5166, 0.9351], ["Al", 0.8583, 0.3051, 0.7223], ["O", 0.6541, 0.5545, 0.4457], ["Al", 0.1948, 0.2754, 0.2883], ["O", 0.153, 0.3245, 0.6693], ["O", 0.9287, 0.4449, 0.7167], ["O", 0.1957, 0.7622, 0.8825], ["O", 0.3915, 0.0122, 0.0196], ["O", 0.9334, 0.4528, 0.0791], ["O", 0.259, 0.8193, 0.1256], ["Sc", 0.214, 0.7521, 0.2768], ["O", 0.3113, 0.1741, 0.6964], ["Sc", 0.8362, 0.2187, 0.4912], ["N", 0.1725, 0.8006, 0.6277], ["O", 0.6416, 0.6152, 0.1901], ["O", 0.3717, 0.9599, 0.521], ["Al", 0.4109, 0.4012, 0.8878], ["O", 0.8278, 0.2962, 0.8759], ["O", 0.9715, 0.8671, 0.4685], ["O", 0.0897, 0.3886, 0.3514], ["O", 0.2765, 0.4531, 0.5229], ["O", 0.376, 0.0226, 0.2526], ["Al", 0.6486, 0.5109, 0.8766], ["Sc", 0.2419, 0.0055, 0.1246], ["O", 0.1393, 0.0529, 0.5398], ["O", 0.8733, 0.9905, 0.9938], ["Sc", 0.4667, 0.2579, 0.395], ["Al", 0.03, 0.039, 0.9581], ["Al", 0.7345, 0.0504, 0.0375], ["Sc", 0.3695, 0.7862, 0.599], ["Al", 0.6055, 0.7015, 0.5014], ["Al", 0.2697, 0.6281, 0.828], ["Sc", 0.7868, 0.5112, 0.5811], ["O", 0.5408, 0.0828, 0.4077], ["O", 0.1451, 0.5695, 0.7465], ["O", 0.0404, 0.6024, 0.5128], ["O", 0.544, 0.0505, 0.6671], ["Al", 0.3124, 0.3282, 0.6258], ["O", 0.4209, 0.5336, 0.1367], ["O", 0.0694, 0.9963, 0.8017], ["Al", 0.0107, 0.5945, 0.1486], ["Al", 0.0803, 0.4265, 0.7595], ["O", 0.081, 0.3557, 0.9056], ["O", 0.3918, 0.4173, 0.7356], ["O", 0.7612, 0.5488, 0.9779], ["O", 0.4422, 0.6632, 0.4863], ["Al", 0.5437, 0.7347, 0.7988], ["Al", 0.8759, 0.9512, 0.3755], ["O", 0.7621, 0.9325, 0.6486], ["Al", 0.3744, 0.536, 0.4293], ["Al", 0.9428, 0.3307, 0.9837], ["N", 0.5764, 0.3635, 0.8866], ["O", 0.9394, 0.7258, 0.7367], ["O", 0.336, 0.2803, 0.9433], ["O", 0.0791, 0.9158, 0.0501], ["Sc", 0.6572, 0.8084, 0.2183], ["O", 0.3203, 0.9562, 0.7607], ["Sc", 0.9194, 0.6982, 0.3887], ["O", 0.4649, 0.2983, 0.5647], ["Al", 0.3005, 0.0396, 0.3954], ["Al", 0.5297, 0.0653, 0.2485], ["N", 0.871, 0.2506, 0.2928], ["Sc", 0.6477, 0.9652, 0.7785], ["Sc", 0.3319, 0.1063, 0.8858], ["O", 0.7389, 0.2089, 0.0718], ["O", 0.5448, 0.6211, 0.9221], ["Al", 0.7861, 0.5229, 0.1393], ["O", 0.5005, 0.781, 0.118], ["Al", 0.3887, 0.0471, 0.6482], ["Al", 0.0667, 0.6778, 0.6548], ["O", 0.6603, 0.5228, 0.7183], ["Al", 0.8087, 0.7865, 0.6728], ["N", 0.8957, 0.5569, 0.2663], ["Al", 0.1469, 0.5032, 0.4469], ["O", 0.9885, 0.7038, 0.0266], ["O", 0.5357, 0.8701, 0.8841], ["O", 0.2179, 0.3567, 0.139], ["O", 0.3913, 0.6911, 0.7544], ["Al", 0.1425, 0.7657, 0.0309], ["O", 0.8215, 0.8227, 0.2983], ["O", 0.4703, 0.4418, 0.3511], ["Al", 0.6825, 0.2502, 0.9302], ["O", 0.9361, 0.1953, 0.6442], ["O", 0.7303, 0.3067, 0.6298], ["O", 0.6658, 0.0969, 0.8973], ["O", 0.2448, 0.5923, 0.3558], ["Sc", 0.6248, 0.9715, 0.5109], ["O", 0.2048, 0.9036, 0.3722], ["O", 0.6992, 0.4123, 0.2146], ["Al", 0.2789, 0.5, 0.0947], ["O", 0.8697, 0.4017, 0.4729], ["O", 0.7827, 0.6951, 0.5469], ["Al", 0.5193, 0.6342, 0.0803], ["O", 0.7824, 0.0527, 0.4449], ["O", 0.9781, 0.1941, 0.0504], ["O", 0.573, 0.2181, 0.2422], ["Al", 0.5072, 0.911, 0.0335], ["O", 0.7719, 0.7821, 0.0688], ["Sc", 0.5652, 0.3663, 0.6874], ["Al", 0.9274, 0.4038, 0.3276], ["N", 0.1806, 0.1135, 0.9752], ["O", 0.1282, 0.1471, 0.229], ["N", 0.2974, 0.2096, 0.3945]]}, "structure_after_r2scan": {"lattice_angstrom": [[11.284, 0.186, 0.084], [0.186, 11.276, 0.087], [0.084, 0.087, 11.111]], "sites_fractional": [["Sc", 0.8365, 0.7032, 0.9242], ["Al", 0.1175, 0.9014, 0.5023], ["Sc", 0.1123, 0.1439, 0.6675], ["Al", 0.7212, 0.2594, 0.2189], ["Sc", 0.9199, 0.861, 0.1317], ["O", 0.9328, 0.0115, 0.239], ["O", 0.1631, 0.6043, 0.109], ["O", 0.6097, 0.8214, 0.4], ["O", 0.5559, 0.7837, 0.6358], ["Al", 0.6074, 0.5051, 0.3098], ["O", 0.715, 0.7581, 0.8006], ["Al", 0.9759, 0.1556, 0.2084], ["O", 0.0389, 0.7388, 0.2474], ["N", 0.621, 0.9835, 0.1363], ["Al", 0.1933, 0.2717, 0.0032], ["Al", 0.1796, 0.8815, 0.7719], ["O", 0.3101, 0.5111, 0.9369], ["Al", 0.8627, 0.3072, 0.7226], ["O", 0.6524, 0.5529, 0.4531], ["Al", 0.1939, 0.2776, 0.2916], ["O", 0.1538, 0.3231, 0.6654], ["O", 0.9314, 0.4451, 0.7166], ["O", 0.194, 0.7585, 0.8803], ["O", 0.3889, 0.0096, 0.021], ["O", 0.9355, 0.4512, 0.0828], ["O", 0.2586, 0.8153, 0.1221], ["Sc", 0.2134, 0.7486, 0.2749], ["O", 0.3101, 0.1678, 0.6916], ["Sc", 0.8343, 0.22, 0.4924], ["N", 0.1711, 0.8002, 0.6261], ["O", 0.6391, 0.6162, 0.1938], ["O", 0.3693, 0.9577, 0.5182], ["Al", 0.4109, 0.3928, 0.8863], ["O", 0.8311, 0.2979, 0.8776], ["O", 0.9716, 0.8686, 0.4674], ["O", 0.0877, 0.3918, 0.3519], ["O", 0.2786, 0.453, 0.5234], ["O", 0.3704, 0.0342, 0.2556], ["Al", 0.6468, 0.5133, 0.8796], ["Sc", 0.2414, 0.0024, 0.1283], ["O", 0.144, 0.0519, 0.5248], ["O", 0.8727, 0.9911, 0.991], ["Sc", 0.465, 0.2569, 0.3957], ["Al", 0.0301, 0.0422, 0.9592], ["Al", 0.7335, 0.0527, 0.0368], ["Sc", 0.3675, 0.7872, 0.5987], ["Al", 0.599, 0.6993, 0.5011], ["Al", 0.271, 0.6238, 0.8278], ["Sc", 0.7907, 0.5141, 0.5843], ["O", 0.5387, 0.0808, 0.4078], ["O", 0.1478, 0.5669, 0.7473], ["O", 0.0414, 0.6028, 0.5143], ["O", 0.5435, 0.0413, 0.666], ["Al", 0.3149, 0.3221, 0.6206], ["O", 0.4143, 0.5446, 0.1454], ["O", 0.0748, 0.0029, 0.7991], ["Al", 0.0093, 0.5953, 0.1485], ["Al", 0.083, 0.4258, 0.7589], ["O", 0.0836, 0.3548, 0.9068], ["O", 0.3888, 0.411, 0.7334], ["O", 0.761, 0.5472, 0.9785], ["O", 0.4372, 0.6643, 0.4813], ["Al", 0.5426, 0.7357, 0.7993], ["Al", 0.8757, 0.9549, 0.3742], ["O", 0.7616, 0.9291, 0.644], ["Al", 0.3729, 0.5367, 0.4278], ["Al", 0.9447, 0.3309, 0.9852], ["N", 0.5764, 0.3674, 0.886], ["O", 0.9396, 0.7244, 0.7373], ["O", 0.3392, 0.271, 0.9401], ["O", 0.0782, 0.9152, 0.0488], ["Sc", 0.6579, 0.8077, 0.2189], ["O", 0.3199, 0.9487, 0.7576], ["Sc", 0.9192, 0.701, 0.3889], ["O", 0.4727, 0.2926, 0.5667], ["Al", 0.287, 0.0454, 0.4007], ["Al", 0.5254, 0.0683, 0.2478], ["N", 0.8714, 0.2531, 0.2942], ["Sc", 0.6527, 0.9647, 0.781], ["Sc", 0.3276, 0.0987, 0.8829], ["O", 0.7378, 0.2085, 0.0723], ["O", 0.5449, 0.6264, 0.9276], ["Al", 0.7861, 0.5241, 0.141], ["O", 0.5008, 0.7855, 0.1224], ["Al", 0.3908, 0.0406, 0.6457], ["Al", 0.0686, 0.6773, 0.6553], ["O", 0.6592, 0.5302, 0.72], ["Al", 0.8093, 0.7836, 0.6703], ["N", 0.8922, 0.5616, 0.2671], ["Al", 0.147, 0.5005, 0.4478], ["O", 0.9877, 0.7053, 0.0244], ["O", 0.5357, 0.8726, 0.8827], ["O", 0.2228, 0.3555, 0.1397], ["O", 0.3921, 0.6886, 0.7559], ["Al", 0.1411, 0.7644, 0.0305], ["O", 0.8208, 0.8298, 0.2986], ["O", 0.4751, 0.4416, 0.3559], ["Al", 0.6853, 0.2528, 0.9283], ["O", 0.9402, 0.197, 0.6415], ["O", 0.7325, 0.3103, 0.6354], ["O", 0.6675, 0.1013, 0.8942], ["O", 0.2421, 0.5874, 0.3527], ["Sc", 0.6264, 0.9685, 0.5093], ["O", 0.2056, 0.9006, 0.3662], ["O", 0.7009, 0.4131, 0.2181], ["Al", 0.28, 0.5001, 0.0978], ["O", 0.8687, 0.4012, 0.4742], ["O", 0.7878, 0.6938, 0.544], ["Al", 0.5155, 0.6387, 0.0863], ["O", 0.7808, 0.0577, 0.4437], ["O", 0.9766, 0.1913, 0.0508], ["O", 0.5733, 0.2194, 0.2423], ["Al", 0.5089, 0.9126, 0.0339], ["O", 0.7724, 0.7811, 0.0692], ["Sc", 0.565, 0.3764, 0.683], ["Al", 0.9261, 0.4058, 0.3269], ["N", 0.1794, 0.1133, 0.9791], ["O", 0.1289, 0.1499, 0.2368], ["N", 0.2938, 0.2166, 0.4058]]}, "run_times": ["r²SCAN and HSE06 on the channel's crystal in our DFT code (8 atoms): 49 s on 16 vCPUs (AMD EPYC).", "melt and quench of the insulator on the channel with PET-MAD, 10 runs (245 atoms): 1,205 to 2,861 s each on 16 vCPUs (AMD EPYC).", "r²SCAN relaxation of the stack in our DFT code, 10 runs (245 atoms): 169 to 344 s each on 16 vCPUs (AMD EPYC, Intel Xeon).", "melt, quench and vibrations of the glass with PET-MAD, on its energy's gradient, 6 runs (119 atoms): 4,510 to 4,880 s each on 4 vCPUs (Intel Xeon).", "r²SCAN relaxation of the glass in our DFT code, 6 runs (119 atoms): 80 to 255 s each on 16 vCPUs (AMD EPYC).", "levels of the glass in our DFT code, once with HSE06 and twice with dielectric-dependent PBE0, 6 runs (119 atoms): 183 to 265 s each on 16 vCPUs (AMD EPYC)."]}